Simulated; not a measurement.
{"formula": "Y7MnBr12", "space_group": "R-3", "property": "electric field gradients and quadrupole couplings", "method": {"name": "r²SCAN+rVV10", "program": "dft", "known_error": "In our tests on 74 crystals, none a known magnet or with a U, 83 quadrupole couplings lay typically 10% from the measured ones, but small ones can be far off, and in four salts with nearly degenerate d orbitals Fe's Mössbauer splittings were mostly 1.6 to 3 times too large."}, "notes": ["The gradients are for atoms at rest. Vzz is the tensor's principal value of largest size. A coupling is the size of eQVzz/h, for the isotope's tabulated quadrupole moment Q (Stone, IAEA, INDC(NDS)-0833, 2021). A site's number counts its element's sites in the structure's order.", "The gradients are those of the magnetic state, whose order, uneven filling of the orbitals or slight distortion can give a site a gradient or an asymmetry that the structure's symmetry forbids. Where it makes a site's atoms differ, the largest is given. An NQR line leaves out the hyperfine field of that order, which would split it.", "The remaining notes are on the crystal's structure and ground state.", "Without a U, the gap in r²SCAN+rVV10 of a compound with moments on an open d shell can be several times too narrow.", "r²SCAN+rVV10 can choose the wrong magnetic order, or give one to a crystal that really has none."], "caution": "Some of these results are doubtful; see the notes after them.", "values": {"sites": {"Y1": {"Vzz_1e21_V_per_m2": 0.75, "asymmetry": 0.0}, "Y2": {"Vzz_1e21_V_per_m2": -7.48, "asymmetry": 0.31}, "Mn": {"Vzz_1e21_V_per_m2": -0.026, "asymmetry": 0.0, "isotope": "55Mn", "quadrupole_coupling_size_MHz": 0.209, "highest_NQR_line_MHz": 0.063}, "Br1": {"Vzz_1e21_V_per_m2": -10.3, "asymmetry": 0.98, "isotope": "79Br", "quadrupole_coupling_size_MHz": 77.1, "highest_NQR_line_MHz": 44.3}, "Br2": {"Vzz_1e21_V_per_m2": 4.23, "asymmetry": 0.1, "Vzz_axis": "towards a neighbouring Y", "isotope": "79Br", "quadrupole_coupling_size_MHz": 31.6, "highest_NQR_line_MHz": 15.8}}}, "structure": {"cell": {"a": 14.518, "c": 10.087}, "sites": [["Y", "3a", 0, 0, 0], ["Y", "18f", 0.045, 0.1673, 0.3516], ["Mn", "3b", 0, 0, 0.5], ["Br", "18f", 0.0171, 0.5871, 0.1589], ["Br", "18f", 0.049, 0.1787, 0.8432]], "relaxed_in": "r²SCAN+rVV10", "starting_structure": "a guess, made by putting other elements into another crystal's structure, and relaxing or resizing it with learned potentials"}, "ground_state": {"method": "r²SCAN+rVV10", "program": "dft", "energy_above_hull_meV_per_atom": 32, "magnetic_order": "antiferromagnetic"}, "notes_on_the_results": {"notes": ["By Löwdin's projections, Br1's p orbital along the axis of Vzz holds 1.88 electrons, and the two across it 1.78 each on average; Br2's p orbital along the axis of Vzz holds 1.77 electrons, and the two across it 1.80 each on average. These counts move charge from anions to cations, so they compare only between sites with like neighbours, and to about 0.03 electron. In our tests an imbalance of under 0.2 electron followed the gradient poorly.", "Where the asymmetry is near 1, Vzz's sign and axis say little."]}, "run_times": {"this_property": ["r²SCAN+rVV10 single point with electric field gradients (40 atoms, 32 k-points, spin-polarised): 86 s on 16 vCPUs (Intel Xeon).", "r²SCAN+rVV10 single point (40 atoms, 32 k-points, spin-polarised): 2.7 min on 16 vCPUs (Intel Xeon).", "Together these used 66 vCPU-minutes."]}}